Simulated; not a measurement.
{"formula": "BaTa2V2O11", "space_group": "R-3m", "property": "surface energy and band edges", "of": {"face": "(0 1 -1 2)", "termination": "half a plane of O, with O at 0.80 Å beneath it as cut"}, "method": {"name": "r²SCAN on a slab", "program": "dft"}, "notes": ["The cut leaves half of one plane on each side, and a face that ends in a whole plane can have very different values.", "The cut breaks 3.6 Ba–O (3.21 Å), 3.6 Ta–O (1.90 Å) and 3.6 V–O (1.73 Å) bonds per nm², for the two new faces together.", "The slab is bare and stoichiometric. A learned potential (PET-OMat) chose its cut and starting positions, from which r²SCAN relaxed it.", "The values leave out spin–orbit coupling.", "The remaining notes are on the crystal's structure and ground state.", "In our tests on thirteen oxides of pentavalent V, the gap in r²SCAN was from 13% narrower than the measured one to 30% wider, and more often wider.", "With spin–orbit coupling a gap in r²SCAN is usually too narrow, so it needn't be nearer the real one than the gap without."], "caution": "Some of these results are doubtful; see the notes after them.", "values": {"surface_energy_J_per_m2": null, "ionisation_energy_eV": null, "electron_affinity_eV": null}, "structure": {"cell": {"a": 5.552, "c": 28.278}, "sites": [["Ba", "3a", 0, 0, 0], ["Ta", "6c", 0, 0, 0.1307], ["V", "6c", 0, 0, 0.3984], ["O", "6c", 0, 0, 0.3404], ["O", "9d", 0.5, 0, 0.5], ["O", "18h", 0.1614, 0.8386, 0.0832]], "relaxed_in": "r²SCAN", "starting_structure": "a calculated one, made by putting other elements into a structure from the Materials Project or the Crystallography Open Database and relaxing it with the learned potential PET-OMat", "slab": {"atoms": 48, "thickness_A": 13.7, "surface_cell": {"a": 5.55, "b": 9.96, "gamma": 90.0}}}, "ground_state": {"method": "r²SCAN", "program": "dft", "energy_above_hull_meV_per_atom": 0, "magnetic_order": "none"}, "notes_on_the_results": {"notes": ["More than 3.5 Å below the face, neighbouring atoms move 0.5 Å against each other as the slab relaxes, so it may no longer be a piece of this crystal. So its figures are unreliable, and none is given as a value."], "on_the_method": {"known_error": "None applies, since it gives no value."}}, "run_times": {"this_property": ["The learned potential PET-OMat, first guess at the structure, which DFT may not use (16 atoms): 7 s on 4 vCPUs (Intel Xeon).", "The learned potential PET-OMat, screening and relaxations of candidate slabs, 3 runs (at most 128 atoms): from 6.5 min (1 face) to 20 min (13 faces) on 16 vCPUs (AMD EPYC), summing to 34 min.", "r²SCAN relaxation in a fixed cell, 5 runs (6 k-points, cell with vacuum): from 33 s (64 atoms, 8 steps) to 66 s (80 atoms, 10 steps) on 16 vCPUs (AMD EPYC), summing to 3.7 min.", "r²SCAN single point, 8 runs: from 13 s (32 atoms, 36 k-points) to 44 s (80 atoms, 8 k-points, cell with vacuum) on 16 vCPUs (AMD EPYC), summing to 3.3 min.", "r²SCAN single point, 2 runs (16 atoms): 20 s (72 k-points) and 22 s (56 k-points) on 4 vCPUs.", "r²SCAN single point with band energies, 2 runs (bands at 18 k-points, cell with vacuum): 67 s (80 atoms, 8 k-points) and 69 s (96 atoms, 12 k-points) on 16 vCPUs (AMD EPYC).", "r²SCAN single point with band energies, 2 runs (16 atoms, bands at 1 k-point): 7 s (25 k-points) and 8 s (32 k-points) on 4 vCPUs (AMD EPYC).", "HSE06 single point with band energies (16 atoms, 25 k-points, bands at 2 k-points): 16 s on 16 vCPUs (AMD EPYC).", "HSE06 single point, 2 runs (6 k-points, cell with vacuum): 1.7 min (48 atoms) and 2.0 min (64 atoms) on 16 vCPUs (AMD EPYC).", "Together these used 13 vCPU-hours.", "These runs were for 3 cuts of its faces together."]}}